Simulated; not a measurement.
{"series": "The ions of Co(C4H6)X, in the gas", "what_changes": "the ligand X", "about": "These values are gathered from the members' own records, and the series may have further members that aren't given here. A pair of members is compared in the methods that have both. The methods disagree on it if two put it in opposite orders, each by more than any stated margin, and it's otherwise too close to tell if one is within that margin. Signs are counted likewise. A percentage is null where the mean size is within the margin. Agreement between methods doesn't show that they're right.", "quantities": [{"quantity": "the vertical ionisation energy, in eV", "methods_and_checks": ["Single points in PySCF, in a triple-zeta basis with diffuse functions (quadruple zeta for CCSD(T)), on ωB97X-D3(BJ) structures, with a shared spin–orbit shift and, unless the value is vertical, zero-point energy. A member may never have been made. The check that follows covers only the members that are marked as within it. On 24 measured vertical ionisation energies of transition metals' compounds (d⁰ and d¹⁰ halides and oxides, metallocenes and two carbonyls), ωB97M-V is off by a mean of 0.22 eV (2.3%), which passes the limit of 5% that was set beforehand, as do its trends."], "members": [{"member": "CoCp(C4H6) (X = Cp)", "note": "The double hybrid lies 1.28 eV outside the other functionals' range for this value. Either side may be wrong, as where one determinant describes a species badly. In the reference determinant of B2GP-PLYP-D3(BJ), CoCp(C4H6)⁺ at the neutral's structure is a mixture of spins (⟨S²⟩ is 1.48, against 0.75 for a pure doublet), which makes B2GP-PLYP-D3(BJ) less sure.", "ωB97M-V": 6.81, "PBE0-D3(BJ)": 6.69, "r²SCAN-D4": 6.79, "B2GP-PLYP-D3(BJ)": 8.09}, {"member": "Co(MeCp)(C4H6) (X = MeCp, methylcyclopentadienyl)", "note": "The double hybrid lies 1.29 eV outside the other functionals' range for this value. Either side may be wrong, as where one determinant describes a species badly. In the reference determinant of B2GP-PLYP-D3(BJ), Co(MeCp)(C4H6)⁺ at the neutral's structure is a mixture of spins (⟨S²⟩ is 1.48, against 0.75 for a pure doublet), which makes B2GP-PLYP-D3(BJ) less sure.", "ωB97M-V": 6.7, "PBE0-D3(BJ)": 6.57, "r²SCAN-D4": 6.68, "B2GP-PLYP-D3(BJ)": 7.99}, {"member": "Co(acac)(C4H6) (X = acac, acetylacetonato)", "note": "In ωB97M-V, Co(acac)(C4H6) is a mixture of spins (⟨S²⟩ is 2.17, against 2.00 for a pure triplet), and no energy is corrected for that.", "ωB97M-V": 7.11, "PBE0-D3(BJ)": 7.09, "r²SCAN-D4": 7.19, "B2GP-PLYP-D3(BJ)": 6.92}], "agreement": {"margin": 0.05, "all methods": {"on_each_member's_sign": {"agree": 3, "disagree": 0}, "on_each_pair's_order": {"agree": 1, "disagree": 2}}, "PBE0-D3(BJ) against ωB97M-V": {"on_each_member's_sign": {"agree": 3, "disagree": 0}, "on_each_pair's_order": {"agree": 3, "disagree": 0}, "mean_difference": -0.09, "mean_absolute_difference_as_percent_of_the_mean_size": 1.3, "mean_absolute_difference_in_changes_between_members_as_percent_of_their_mean_size": 26.8}, "r²SCAN-D4 against ωB97M-V": {"on_each_member's_sign": {"agree": 3, "disagree": 0}, "on_each_pair's_order": {"agree": 3, "disagree": 0}, "mean_difference": 0.0133, "mean_absolute_difference_as_percent_of_the_mean_size": 0.6, "mean_absolute_difference_in_changes_between_members_as_percent_of_their_mean_size": 24.4}, "B2GP-PLYP-D3(BJ) against ωB97M-V": {"on_each_member's_sign": {"agree": 3, "disagree": 0}, "on_each_pair's_order": {"agree": 1, "disagree": 2}, "mean_difference": 0.793, "mean_absolute_difference_as_percent_of_the_mean_size": 13.4, "mean_absolute_difference_in_changes_between_members_as_percent_of_their_mean_size": 361.0}}}, {"quantity": "the adiabatic ionisation energy, in eV", "methods_and_checks": ["Single points in PySCF, in a triple-zeta basis with diffuse functions (quadruple zeta for CCSD(T)), on ωB97X-D3(BJ) structures, with a shared spin–orbit shift and, unless the value is vertical, zero-point energy. A member may never have been made. Each ion has the lowest form that any start reached. Other isomers weren't searched for, and may lie lower. The check that follows covers only the members that are marked as within it. On 23 measured adiabatic ionisation energies of transition metals' compounds (small oxides, carbonyls, Cp compounds and three monofluorides), ωB97M-V is off by a mean of 0.22 eV (2.9%), which passes the limit of 5% that was set beforehand, as do its trends."], "members": [{"member": "CoCp(C4H6) (X = Cp)", "note": "The double hybrid lies 1.24 eV outside the other functionals' range for this value. Either side may be wrong, as where one determinant describes a species badly. In the reference determinant of B2GP-PLYP-D3(BJ), CoCp(C4H6)⁺ is a mixture of spins (⟨S²⟩ is 1.48, against 0.75 for a pure doublet), which makes B2GP-PLYP-D3(BJ) less sure.", "ωB97M-V": 6.4, "PBE0-D3(BJ)": 6.35, "r²SCAN-D4": 6.47, "B2GP-PLYP-D3(BJ)": 7.7}, {"member": "Co(MeCp)(C4H6) (X = MeCp, methylcyclopentadienyl)", "note": "The double hybrid lies 1.37 eV outside the other functionals' range for this value. Either side may be wrong, as where one determinant describes a species badly. In the reference determinant of B2GP-PLYP-D3(BJ), Co(MeCp)(C4H6)⁺ is a mixture of spins (⟨S²⟩ is 1.55, against 0.75 for a pure doublet), which makes B2GP-PLYP-D3(BJ) less sure.", "ωB97M-V": 6.31, "PBE0-D3(BJ)": 6.24, "r²SCAN-D4": 6.34, "B2GP-PLYP-D3(BJ)": 7.71}, {"member": "Co(acac)(C4H6) (X = acac, acetylacetonato)", "note": "The methods disagree on the spin of Co(acac)(C4H6)⁺: the doublet is lower in r²SCAN-D4, by up to 0.31 eV. The relaxed Co(acac)(C4H6)⁺ is taken as the quartet in every method. In ωB97M-V, Co(acac)(C4H6) is a mixture of spins (⟨S²⟩ is 2.17, against 2.00 for a pure triplet), and no energy is corrected for that.", "ωB97M-V": 6.5, "PBE0-D3(BJ)": 6.54, "r²SCAN-D4": 6.8, "B2GP-PLYP-D3(BJ)": 6.27}], "agreement": {"margin": 0.05, "all methods": {"on_each_member's_sign": {"agree": 3, "disagree": 0}, "on_each_pair's_order": {"agree": 0, "disagree": 2, "too_close_to_tell": 1}}, "PBE0-D3(BJ) against ωB97M-V": {"on_each_member's_sign": {"agree": 3, "disagree": 0}, "on_each_pair's_order": {"agree": 3, "disagree": 0}, "mean_difference": -0.0267, "mean_absolute_difference_as_percent_of_the_mean_size": 0.8, "mean_absolute_difference_in_changes_between_members_as_percent_of_their_mean_size": 57.9}, "r²SCAN-D4 against ωB97M-V": {"on_each_member's_sign": {"agree": 3, "disagree": 0}, "on_each_pair's_order": {"agree": 3, "disagree": 0}, "mean_difference": 0.133, "mean_absolute_difference_as_percent_of_the_mean_size": 2.1, "mean_absolute_difference_in_changes_between_members_as_percent_of_their_mean_size": 142.1}, "B2GP-PLYP-D3(BJ) against ωB97M-V": {"on_each_member's_sign": {"agree": 3, "disagree": 0}, "on_each_pair's_order": {"agree": 0, "disagree": 2, "too_close_to_tell": 1}, "mean_difference": 0.823, "mean_absolute_difference_as_percent_of_the_mean_size": 15.3, "mean_absolute_difference_in_changes_between_members_as_percent_of_their_mean_size": 857.9}}}, {"quantity": "the adiabatic electron affinity, in eV", "methods_and_checks": ["Single points in PySCF, in a triple-zeta basis with diffuse functions (quadruple zeta for CCSD(T)), on ωB97X-D3(BJ) structures, with a shared spin–orbit shift and, unless the value is vertical, zero-point energy. A member may never have been made. Each ion has the lowest form that any start reached. Other isomers weren't searched for, and may lie lower. The check that follows covers only the members that are marked as within it. On 36 measured adiabatic electron affinities of transition metals' compounds (mostly oxides and carbonyls, with only two halides), ωB97M-V is off by a mean of 0.20 eV (9.8%), which passes the limit of 12% that was set beforehand, as do its trends."], "members": [{"member": "CoCp(C4H6) (X = Cp)", "note": "CoCp(C4H6)⁻ has 2 stretched or broken Co–C bonds (2.85, 3.94 Å). So this value isn't comparable with an intact ion's. The double hybrid lies 0.84 eV outside the other functionals' range for this value. Either side may be wrong, as where one determinant describes a species badly. The quartet of CoCp(C4H6)⁻ lies too close to its doublet to be sure of its spin. Its own record has more doubts.", "ωB97M-V": 0.29, "PBE0-D3(BJ)": 0.27, "r²SCAN-D4": 0.06, "B2GP-PLYP-D3(BJ)": -0.78}, {"member": "Co(MeCp)(C4H6) (X = MeCp, methylcyclopentadienyl)", "note": "Co(MeCp)(C4H6)⁻ has 2 stretched or broken Co–C bonds (2.84, 3.58 Å). So this value isn't comparable with an intact ion's. The double hybrid lies 0.86 eV outside the other functionals' range for this value. Either side may be wrong, as where one determinant describes a species badly. The quartet of Co(MeCp)(C4H6)⁻ lies too close to its doublet to be sure of its spin. Its own record has more doubts.", "ωB97M-V": 0.21, "PBE0-D3(BJ)": 0.19, "r²SCAN-D4": -0.02, "B2GP-PLYP-D3(BJ)": -0.88}, {"member": "Co(acac)(C4H6) (X = acac, acetylacetonato)", "note": "The methods disagree on the spin of Co(acac)(C4H6)⁻: the doublet is lower in r²SCAN-D4, by up to 0.33 eV. The relaxed Co(acac)(C4H6)⁻ is taken as the quartet in every method. In ωB97M-V, Co(acac)(C4H6) is a mixture of spins (⟨S²⟩ is 2.17, against 2.00 for a pure triplet), and no energy is corrected for that.", "ωB97M-V": 0.49, "PBE0-D3(BJ)": 0.44, "r²SCAN-D4": 0.22, "B2GP-PLYP-D3(BJ)": 0.63}], "agreement": {"margin": 0.05, "all methods": {"on_each_member's_sign": {"agree": 1, "disagree": 2}, "on_each_pair's_order": {"agree": 3, "disagree": 0}}, "PBE0-D3(BJ) against ωB97M-V": {"on_each_member's_sign": {"agree": 3, "disagree": 0}, "on_each_pair's_order": {"agree": 3, "disagree": 0}, "mean_difference": -0.03, "mean_absolute_difference_as_percent_of_the_mean_size": 9.1, "mean_absolute_difference_in_changes_between_members_as_percent_of_their_mean_size": 10.7}, "r²SCAN-D4 against ωB97M-V": {"on_each_member's_sign": {"agree": 2, "disagree": 0, "too_close_to_tell": 1}, "on_each_pair's_order": {"agree": 3, "disagree": 0}, "mean_difference": -0.243, "mean_absolute_difference_as_percent_of_the_mean_size": 73.7, "mean_absolute_difference_in_changes_between_members_as_percent_of_their_mean_size": 14.3}, "B2GP-PLYP-D3(BJ) against ωB97M-V": {"on_each_member's_sign": {"agree": 1, "disagree": 2}, "on_each_pair's_order": {"agree": 3, "disagree": 0}, "mean_difference": -0.673, "mean_absolute_difference_as_percent_of_the_mean_size": 232.3, "mean_absolute_difference_in_changes_between_members_as_percent_of_their_mean_size": 439.3}}}, {"quantity": "the peak of the total cross section for ionisation by electrons, in Å²", "methods_and_checks": ["The binary-encounter-Bethe (BEB) model, on PySCF's Hartree–Fock orbitals with its threshold moved to DFT's ionisation energy, or on G₀W₀'s levels from ωB97X-D3(BJ). Both have core potentials beyond Ne. On 1 measured peak cross section of a transition metal's compound, BEB on Hartree–Fock's levels is off by 0.30 Å² (2.0%), but that is too few to judge."], "members": [{"member": "CoCp(C4H6) (X = Cp)", "BEB on Hartree–Fock's levels": 23.8, "BEB on G₀W₀'s levels": 26.8}, {"member": "Co(MeCp)(C4H6) (X = MeCp, methylcyclopentadienyl)", "BEB on Hartree–Fock's levels": 25.2, "BEB on G₀W₀'s levels": 29.8}, {"member": "Co(acac)(C4H6) (X = acac, acetylacetonato)", "note": "In ωB97M-V, Co(acac)(C4H6) is a mixture of spins (⟨S²⟩ is 2.17, against 2.00 for a pure triplet), and no energy is corrected for that.", "BEB on Hartree–Fock's levels": 25.6, "BEB on G₀W₀'s levels": 30.5}], "agreement": {"BEB on G₀W₀'s levels against BEB on Hartree–Fock's levels": {"on_each_member's_sign": {"agree": 3, "disagree": 0}, "on_each_pair's_order": {"agree": 3, "disagree": 0}, "mean_difference": 4.17, "mean_absolute_difference_as_percent_of_the_mean_size": 16.8, "mean_absolute_difference_in_changes_between_members_as_percent_of_their_mean_size": 105.6}}}, {"quantity": "the mean static electronic polarisability, in Å³", "methods_and_checks": ["ωB97M-V without its VV10 term, in PySCF, with all electrons in x2c-TZVPPall and diffuse functions. The polarisability is the electronic part alone, from the dipole in small static fields. The check that follows covers only the members that are marked as within it. On 16 measured polarisabilities (of hydrides, halides, three metallocenes and OsO4), ωB97M-V is off by a mean of 0.31 Å³ (3.6%), which passes the limit of 6% that was set beforehand, as do its trends."], "members": [{"member": "CoCp(C4H6) (X = Cp)", "ωB97M-V": 18.3}, {"member": "Co(MeCp)(C4H6) (X = MeCp, methylcyclopentadienyl)", "ωB97M-V": 20.2}, {"member": "Co(acac)(C4H6) (X = acac, acetylacetonato)", "note": "In ωB97M-V, Co(acac)(C4H6) is a mixture of spins (⟨S²⟩ is 2.17, against 2.00 for a pure triplet), and no energy is corrected for that.", "ωB97M-V": 22.1}]}]}